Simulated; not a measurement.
{"formula": "ScCrC2", "space_group": "P6_3/mmc", "property": "surface energy and work function", "of": {"face": "(1 0 -1 2)", "termination": "C, with Cr at 0.42 Å beneath it as cut"}, "method": {"name": "r²SCAN on a slab", "program": "dft", "known_error": "In our r²SCAN tests on four faces of Fe and Ni, work functions were 0.25 to 1.0 eV too low, and Fe's mean surface energy matched measurement; other magnets' are untested."}, "notes": ["The slab was started in the crystal's magnetic order, and no other was tried at the face.", "The surface stress is rough: in our test on one face of a metal, it went from 0.8 to 1.9 N/m with the mesh and the thickness.", "The moments are sizes, for each element's outermost atoms, however deep those lie. Each is within a sphere whose radius is about 0.4 of its atom's shortest bond, so a change in that bond at the face changes the value by that alone.", "The cut breaks 17.3 Sc–C (2.40 to 2.41 Å), 17.3 Sc–Cr (2.93 to 2.94 Å), 11.5 Cr–C (2.03 Å) and 11.5 Sc–Sc (3.27 Å) bonds per nm², for the two new faces together.", "The slab is bare and stoichiometric. A learned potential (PET-OMat) chose its cut and starting positions, from which r²SCAN relaxed it. A reconstruction may have been missed, and no other thickness was tried.", "The remaining notes are on the crystal's structure and ground state.", "r²SCAN puts the magnetic metals Cr, Fe and Co too low in energy beside many of their compounds, so one that has been made can seem unstable, most of all where that element is among its competing phases.", "r²SCAN can give a metal moments that are too large, or that the real one lacks, and can choose the wrong order."], "structure": {"cell": {"a": 3.266, "c": 9.005}, "sites": [["Sc", "2a", 0, 0, 0], ["Cr", "2c", "1/3", "2/3", 0.25], ["C", "4f", "1/3", "2/3", 0.6652]], "relaxed_in": "r²SCAN", "starting_structure": "a calculated one from the Materials Project", "slab": {"atoms": 48, "thickness_A": 14.4, "surface_cell": {"a": 3.27, "b": 10.63, "gamma": 90.0}}}, "values": {"surface_energy_J_per_m2": 2.07, "work_function_eV": 3.58, "tensile_surface_stress_averaged_over_directions_N_per_m": 0.7, "outer_atoms_move_out_from_slab_middle_A": {"C": -0.29}, "moment_within_spheres_of_topmost_atoms_μB": {"Cr": 2.31}, "their_moment_within_spheres_in_the_crystal_μB": {"Cr": 1.2}}, "ground_state": {"method": "r²SCAN", "program": "dft", "energy_above_hull_meV_per_atom": 1, "magnetic_order": "antiferromagnetic"}, "run_times": {"this_property": ["The learned potential PET-OMat, first guess at the structure, which DFT may not use (16 atoms): 10 s on 4 vCPUs (AMD EPYC).", "The learned potential PET-OMat, screening and relaxations of candidate slabs, 4 runs: from 97 s (at most 96 atoms, 1 face) to 3.0 min (at most 169 atoms, 4 faces) on 16 vCPUs (AMD EPYC), summing to 9.1 min.", "r²SCAN relaxation in a fixed cell, 3 runs (spin-polarised, cell with vacuum): from 48 s (32 atoms, 48 k-points, 5 steps) to 7.9 min (48 atoms, 48 k-points, 9 steps) on 16 vCPUs, summing to 10 min.", "r²SCAN relaxation in a fixed cell (64 atoms, 48 k-points, spin-polarised, cell with vacuum, 7 steps): 16 s on one H100 GPU.", "r²SCAN single point, 5 runs (spin-polarised): from 39 s (16 atoms, 1,428 k-points) to 4.5 min (64 atoms, 85 k-points, cell with vacuum) on 16 vCPUs, summing to 14 min.", "r²SCAN single point, 3 runs (spin-polarised): from 72 s (16 atoms, 1,360 k-points) to 11 min (32 atoms, 102 k-points, cell with vacuum) on 4 vCPUs (AMD EPYC), summing to 19 min.", "Together these used 10 vCPU-hours and 16 s of an H100.", "These runs were for 4 cuts of its faces together."]}}